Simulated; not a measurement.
{"title": "The resistivity that dilute C adds to PtSi", "method": "Plane-wave PAW DFT in our DFT code, at 570 eV with a Fermi–Dirac smearing of 0.1 eV. In a small cell of 64 sites, PBEsol relaxed each defect from one or more shaken starts with no symmetry, and the lowest end was searched for lower electronic and magnetic states in each functional but LAK, which is run without spin, and only where PBEsol finds no moment. A moment that gains under 0.01 eV is dropped. That form, and up to two within 0.2 eV of it, were then relaxed with their symmetry held in a large cell of 192 sites at the crystal's own lattice, which chose between them. The resistivity is that of a lone defect in the infinite metal, to all orders in the large cell's self-consistent potential (on 3×3×3 k-points), and is averaged over its equivalent sites and orientations. One at.% is one defect for each 100 of the crystal's atoms. At the Si site, a separate search in that small cell began with the guest in holes beside the empty site, or in the place of an unlike neighbour that had moved onto it. A few of its lowest new ends were further starts, and were ranked in the large cell too. One is taken if it's lower by about 0.02 eV or more. At the Si site, a lower form of another sort, with the guest well off that site or a host atom off its own, is given separately, as a pair. Its gain is from the final runs, while the energies of the next lowest ends are the relaxations', so the two can differ. r²SCAN, RPBE and LAK take the same structure, scaled to their own volume of the crystal. It's the cold, dilute limit, with no phonons, clusters or Kondo effect, and with no spin–orbit coupling unless that is named.", "our tests": "In our r²SCAN tests on about ten symmetric defects in six good metals, a denser mesh or a smearing of 0.04 eV changed the resistivity by at most 2%, and a cell of half the size by at most 4% (or 5% for one very weak scatterer). On 28 impurities' places, about twice as many fresh starts of the same kinds found nothing lower by more than about 0.01 eV, but other kinds of start often did. The functionals' spread is no bound on the error. Every guest between the sites also had a separate search, which began with it in a host atom's place. That found a lower form for about one in twelve, all in compounds, and their records give that form or tell of it. About half of all the guests between the sites also had a wider search in VASP, which led to a form lower than ours for about 4% of them, so some of the rest probably have one too. Where H, B, C, N, O, F, P, S, Cl or Ar stands for a host atom, it was also searched from farther off that site. That found a lower form or pair at about one site in five, as their records say. Other guests had that search only in a few roomy hosts. About 600 of the searched sites also had a wider search in VASP, which led to a still lower form or pair at about 4% of them, so some of the rest probably have one too.", "lab check": "This method passed its lab check on elemental metals. The main method differed from the measured residual resistivities of 67 solutes and vacancies, in 12 elemental metals, by 30% on average, where our limit for passing is 35%. The 6 vacancies were off by a factor of 1.6 on average (5 too high), and the 12 solutes in cobalt by a factor of 1.6 on average (11 too low). The worst was a magnetic solute, too low by a factor of 4.9 in r²SCAN, but within a quarter in three other functionals. The main method differed from 6 less certain values, among them Ru's only two, by a factor of 2.3 on average. We found no measurement for Rh, Ir or a compound.", "host": {"formula": "PtSi", "structure": "MnP type", "space group": "Pnma (62)", "a, b and c in PBEsol, Å": [5.58, 3.608, 5.919], "note": "In r²SCAN this crystal distorted by about 0.1 Å throughout its point defects' cells, so PBEsol relaxes it, and the other functionals only take that structure. In our separate runs the perfect crystal also has imaginary harmonic phonons in r²SCAN and RPBE, and very slight ones in PBEsol, though they hadn't converged with their meshes."}, "defects": [{"defect": "C between the sites", "the added resistivity in the dilute limit, in µΩ·cm per at.%, as a mean over directions": {"PBEsol": 54.8, "r²SCAN": 54.3, "RPBE": 55.0, "LAK": 54.4}, "the methods' range, as % of their mean": 1, "that resistivity along each axis, in PBEsol": {"a": 53.3, "b": 44.9, "c": 66.1}, "that resistivity from the small cell, in PBEsol": {"relaxed": 54.7, "relaxed, with spin–orbit coupling": 58.7}, "the relaxed defect, in PBEsol": {"nearest atoms' distances from it, Å (and those of their sites in the perfect crystal)": ["1 Si at 1.80 (1.49)", "1 Si at 1.83 (1.86)", "1 Si at 1.85 (2.12)", "1 Pt at 2.05 (1.38)"], "largest move of a host atom, Å": 0.73, "swelling of the crystal at a fixed number of sites, Å³, from the stress": 12.1, "Bader charge, e": -2.18, "host atoms' median Bader charges, e": {"Si": 1.13, "Pt": -1.13}}, "search": {"starts": 7, "of which ended in this form": 2, "next lowest ends, in PBEsol": [{"eV higher, in the large cell": 0.15, "nearest atoms": {"Si": 3, "Pt": 1}, "shortest distance, Å": 1.79}, {"eV higher, in the large cell": 0.23, "nearest atoms": {"Si": 2, "Pt": 3}, "shortest distance, Å": 1.81}, {"eV higher, in the small cell": 0.45, "nearest atoms": {"Si": 2, "Pt": 2}, "shortest distance, Å": 1.81}]}, "doubts": ["Some of these results are doubtful; see the notes after them."], "notes_on_the_results": {"doubts": ["A host atom has moved 0.73 Å from its site, so the name says only how the defect began, and the method is less reliable for it.", "Even the large cell's outer half moves by 0.04 Å (rms), where under 0.01 is usual, so the defect's resistivity and energy may depend on the cell."]}}, {"defect": "C on the Si site", "the added resistivity in the dilute limit, in µΩ·cm per at.%, as a mean over directions": {"PBEsol": 20.4, "r²SCAN": 20.9, "RPBE": 20.1, "LAK": 20.9}, "the methods' range, as % of their mean": 4, "that resistivity along each axis, in PBEsol": {"a": 20.1, "b": 19.2, "c": 21.7}, "that resistivity from the small cell, in PBEsol": {"relaxed": 18.4, "with the host's atoms left on their sites": 14.4, "relaxed, with spin–orbit coupling": 20.4}, "the relaxed defect, in PBEsol": {"nearest atoms' distances from it, Å (and those of their sites in the perfect crystal)": ["1 Pt at 2.11 (2.46)", "2 Pt at 2.16 (2.47)", "1 Pt at 2.33 (2.29)"], "largest move of a host atom, Å": 0.35, "distance from the site's middle, Å": 0.26, "swelling of the crystal at a fixed number of sites, Å³, from the stress": -4.6, "Bader charge, e": -0.4, "host atoms' median Bader charges, e": {"Si": 1.12, "Pt": -1.12}}, "search": {"starts": 7, "of which ended in this form": 6, "next lowest ends, in PBEsol": [{"eV higher, in the small cell": 0.88, "nearest atoms": {"Si": 2, "Pt": 2}, "shortest distance, Å": 1.91}]}, "doubts": ["Some of these results are doubtful; see the notes after them."], "notes_on_the_results": {"doubts": ["In PBEsol it's only metastable, since the same atoms are 0.92 eV lower as a pair: C at a vacancy of Pt, near Pt on the Si site."]}}, {"defect": "C begun on the Pt site, with a host atom displaced", "the added resistivity in the dilute limit, in µΩ·cm per at.%, as a mean over directions": {"PBEsol": 42.5, "r²SCAN": 41.6, "RPBE": 44.3, "LAK": 42.1}, "the methods' range, as % of their mean": 6, "that resistivity along each axis, in PBEsol": {"a": 40.9, "b": 35.5, "c": 51.1}, "that resistivity from the small cell, in PBEsol": {"relaxed": 42.9, "with the host's atoms left on their sites": 39.1, "relaxed, with spin–orbit coupling": 46.3}, "the relaxed defect, in PBEsol": {"nearest atoms' distances from it, Å (and those of their sites in the perfect crystal)": ["1 Si at 1.85 (2.64)", "2 Si at 1.93 (1.93)", "1 Si at 2.06 (2.27)", "1 Pt at 2.22 (2.16)"], "largest move of a host atom, Å": 1.07, "distance from the site's middle, Å": 0.97, "swelling of the crystal at a fixed number of sites, Å³, from the stress": -2.2, "Bader charge, e": -2.41, "host atoms' median Bader charges, e": {"Si": 1.13, "Pt": -1.12}}, "search": {"starts": 11, "of which ended in this form": 1, "next lowest ends, in PBEsol": [{"eV higher, in the large cell": 0.1, "nearest atoms": {"Si": 3, "Pt": 1}, "shortest distance, Å": 1.86}, {"eV higher, in the small cell": 0.21, "nearest atoms": {"Si": 4}, "shortest distance, Å": 1.85}, {"eV higher, in the small cell": 0.34, "nearest atoms": {"Si": 4}, "shortest distance, Å": 1.86}]}, "doubts": ["Some of these results are doubtful; see the notes after them."], "notes_on_the_results": {"doubts": ["A host atom has moved 1.07 Å from its site, so the name says only how the defect began, and the method is less reliable for it."]}}], "lower pairs": [{"defect": "C at a vacancy of Pt, near Pt on the Si site", "the added resistivity in the dilute limit, in µΩ·cm per at.%, as a mean over directions": {"PBEsol": 63.3, "r²SCAN": 63.0, "RPBE": 64.0, "LAK": 63.6}, "the methods' range, as % of their mean": 2, "its energy less that of C on the Si site, which has the same atoms, eV": {"PBEsol": -0.92, "r²SCAN": -1.32, "RPBE": -1.18}, "that resistivity along each axis, in PBEsol": {"a": 53.4, "b": 53.9, "c": 82.6}, "that resistivity from the small cell, in PBEsol": {"relaxed": 61.9, "relaxed, with spin–orbit coupling": 66.4}, "the relaxed defect, in PBEsol": {"nearest atoms' distances from it, Å (and those of their sites in the perfect crystal)": ["1 Si at 1.84 (2.04)", "1 Si at 1.85 (1.89)", "1 Pt at 2.04 (1.17)", "1 Pt at 2.07 (1.74)"], "largest move of a host atom, Å": 2.04, "distance from the site's middle, Å": 2.3, "its distance from the nearest site, which is Pt's, Å": 1.17, "host atoms that moved over 1 Å": ["Pt by 2.04 Å, to 0.45 Å from the nearest site, which is Si's"], "swelling of the crystal at a fixed number of sites, Å³, from the stress": 2.9, "Bader charge, e": -1.66, "host atoms' median Bader charges, e": {"Si": 1.14, "Pt": -1.13}}, "search": {"starts": 9, "of which ended in this form": 1, "next lowest ends, in PBEsol": [{"eV higher, in the large cell": 0.19, "nearest atoms": {"Si": 3, "Pt": 2}, "shortest distance, Å": 1.92}, {"eV higher, in the large cell": 0.91, "nearest atoms": {"Pt": 4}, "shortest distance, Å": 2.11}]}, "doubts": ["Some of these results are doubtful; see the notes after them."], "notes_on_the_results": {"doubts": ["Even the large cell's outer half moves by 0.05 Å (rms), where under 0.01 is usual, so the defect's resistivity and energy may depend on the cell."]}}], "where it sits": {"about": "Each place's energy over the lowest one's, in eV, with any host atom that it replaces returned to the crystal. Vibrations are left out, and this doesn't say how much dissolves. Those of the lower pairs that have a displaced host atom are left out of all this, and can be the lowest near a bound. The energies depend on the host's chemical potentials, and are given at the two outer bounds, where one of its own point defects costs nothing. A compound that forms a second phase first can stop an eV or more short of either. A functional is left out if those defects lack it, or if in it they would form by themselves. A place that is lowest at both bounds is lowest at any composition, and otherwise these don't settle it.", "at the bound that is rich in Pt": {"between the sites": {"PBEsol": 1.04, "r²SCAN": 1.48, "RPBE": 1.19}, "on the Si site": {"PBEsol": 1.17, "r²SCAN": 2.06, "RPBE": 1.71}, "begun on the Pt site, with a host atom displaced": {"PBEsol": 0.0, "r²SCAN": 0.0, "RPBE": 0.0}}, "at the bound that is rich in Si": {"between the sites": {"PBEsol": 2.0, "r²SCAN": 2.04, "RPBE": 1.76}, "on the Si site": {"PBEsol": 3.1, "r²SCAN": 3.17, "RPBE": 2.87}, "begun on the Pt site, with a host atom displaced": {"PBEsol": 0.0, "r²SCAN": 0.0, "RPBE": 0.0}}, "halfway between those": {"between the sites": {"PBEsol": 1.52, "r²SCAN": 1.76, "RPBE": 1.48}, "on the Si site": {"PBEsol": 2.14, "r²SCAN": 2.61, "RPBE": 2.29}, "begun on the Pt site, with a host atom displaced": {"PBEsol": 0.0, "r²SCAN": 0.0, "RPBE": 0.0}}}, "series": ["The resistivity of C between the sites in conductors for wiring", "The resistivity of foreign atoms between the sites of PtSi", "The resistivity of C in place of an atom in conductors for wiring", "The resistivity of foreign atoms on the Si site of PtSi", "The resistivity of foreign atoms on the Pt site of PtSi", "The resistivity of C paired with a vacancy or a displaced atom in conductors for wiring"], "structures, in PBEsol": {"crystal": {"primitive vectors, Å": [[0.0, -3.6078, 0.0], [-5.5804, 0.0, 0.0], [0.0, 0.0, -5.9187]], "atoms, Å": ["Si -1.7996 -2.7058 -2.4607", "Si -3.7808 -0.9019 -3.4579", "Si -4.5898 -2.7058 -0.4986", "Si -0.9906 -0.9019 -5.42", "Pt -2.8051 -2.7058 -4.7822", "Pt -2.7753 -0.9019 -1.1365", "Pt -0.0149 -2.7058 -4.0958", "Pt -5.5654 -0.9019 -1.8229"], "supercell, in primitive vectors": [[-3, 2, 0], [-3, -2, 0], [3, 0, 2]]}, "C between the sites": {"place in the crystal, Å": [-2.641, -1.043, -2.503], "nearest atoms, from there": ["C 0 0 0", "Si -1.368 0.122 -1.168", "Si 0.883 -1.597 -0.057", "Si 0.911 1.611 0.044", "Pt -0.551 0.223 1.96", "Pt 2.89 0.188 0.699", "Pt -0.151 -1.789 -2.438", "Pt -0.171 1.955 -2.402", "Pt -3.078 0.171 0.735", "Si 1.659 0.158 2.862", "Si -1.979 -1.691 2.047", "Si 1.639 0.153 -2.916", "Pt 2.673 -1.64 -1.623", "Si -2.051 2.05 2.053", "Pt -0.13 -3.393 1.352", "Pt 2.633 1.978 -1.592", "Pt -0.091 3.471 1.325", "Si -1.115 -3.434 -0.956", "Pt -2.965 -1.643 -1.598", "Pt -2.95 1.99 -1.582", "Si -1.098 3.66 -0.932", "Pt -0.179 -1.795 3.784", "Pt 2.651 -3.407 0.691", "Pt -0.184 2.066 3.857", "Si 3.658 -1.646 2.021", "Pt -2.921 -3.443 0.669", "Pt -0.121 0.084 -4.604"]}, "C on the Si site": {"place in the crystal, Å": [-1.8, -2.706, -2.461], "nearest atoms, from there": ["C -0.195 0 -0.178", "Pt 1.495 0 -1.44", "Pt -0.868 -1.551 1.17", "Pt -0.868 1.551 1.17", "Pt -1.101 0 -2.321", "Pt 1.871 1.88 0.674", "Pt 1.871 -1.88 0.674", "Si -2.012 -1.818 -1.019", "Si -2.012 1.818 -1.019", "Si 2.795 0 1.938", "Si -2.798 0 1.953", "Si 0.781 -1.803 -2.922", "Si 0.781 1.803 -2.922", "Si -0.001 -3.526 0.009", "Si -0.001 3.526 0.009", "Si 0.828 1.794 2.935", "Si 0.828 -1.794 2.935", "Pt -0.975 0 3.592", "Si 3.573 1.783 -1.005", "Si 3.573 -1.783 -1.005", "Pt -3.827 0 -1.626", "Pt -3.755 -1.823 0.642", "Pt -3.755 1.823 0.642", "Pt 1.788 -3.62 -1.629", "Pt 1.788 3.62 -1.629", "Pt -1.009 -3.612 -2.33", "Pt -1.009 3.612 -2.33"]}, "C begun on the Pt site, with a host atom displaced": {"place in the crystal, Å": [-2.805, -2.706, -4.782], "nearest atoms, from there": ["C -0.628 0 0.739", "Si -0.854 0 -1.1", "Si 0.855 0 2.17", "Si -0.996 -1.786 1.383", "Si -0.996 1.786 1.383", "Si 1.808 -1.832 -0.634", "Si 1.808 1.832 -0.634", "Pt 2.67 0 0.663", "Pt -2.852 0 0.688", "Pt 0.006 1.859 -2.29", "Pt 0.006 -1.859 -2.29", "Pt 0.002 -3.507 0.023", "Pt 0.002 3.507 0.023", "Si 0.973 0 -3.57", "Pt 0.027 -1.781 3.645", "Pt 0.027 1.781 3.645", "Si 3.753 0 -1.628", "Si -3.696 1.776 -0.693", "Si -3.696 -1.776 -0.693", "Si -1.783 3.593 -1.64", "Si -1.783 -3.593 -1.64", "Si 1.021 -3.594 2.326", "Si 1.021 3.594 2.326", "Pt 2.804 -1.799 -2.958", "Pt 2.804 1.799 -2.958", "Pt 2.812 1.827 2.942", "Pt 2.812 -1.827 2.942"]}, "C at a vacancy of Pt, near Pt on the Si site": {"place of the site that lost its atom, Å": [-1.8, -2.706, -2.461], "nearest atoms, from there": ["Pt -0.322 -0.279 0.14", "C 0.14 -2.046 1.047", "Pt 1.836 -0.007 -1.721", "Pt 1.797 1.773 0.641", "Si -1.908 -1.627 -0.937", "Si -1.853 1.73 -0.905", "Pt -1.05 0.13 -2.496", "Pt -1.011 2.063 1.455", "Si -2.297 -0.143 1.552", "Pt 2.133 -1.829 0.547", "Si 2.752 -0.036 1.924", "Si 0.263 -1.845 2.872", "Si 0.812 1.728 2.936", "Si 0.786 -1.791 -2.912", "Si 0.79 1.763 -2.966", "Si 0.036 -3.605 0.056", "Si 0.026 3.624 -0.003", "Pt -1.113 0.098 3.646", "Si 3.578 1.811 -0.998", "Pt -3.731 1.694 0.623", "Pt -3.816 -0.093 -1.655", "Pt -3.69 -1.897 0.643", "Pt -1.027 -3.467 -2.221", "Si 3.722 -1.75 -1.114", "Pt 1.782 3.556 -1.657", "Pt -1.01 3.609 -2.299", "Pt 1.786 -3.682 -1.659", "Si 2.79 -3.601 1.951", "Pt -1.094 -3.709 3.698"]}}, "run_times": ["PBEsol relaxation of the perfect crystal in our DFT code (8 atoms): 22 s on 8 vCPUs (AMD EPYC).", "PBEsol relaxations from several starts, without symmetry, in our DFT code, 5 runs (64 to 65 atoms): 212 to 3,277 s each on 16 vCPUs (AMD EPYC, Intel Xeon).", "PBEsol relaxation in our DFT code, in which at least one calculation stopped for want of memory, 3 runs: 548 to 642 s each on 16 vCPUs (AMD EPYC, Intel Xeon).", "PBEsol relaxation in our DFT code, 3 runs (192 to 193 atoms): 26 to 29 s each on one H100.", "PBEsol relaxation in our DFT code, 5 runs (192 to 193 atoms): 360 to 851 s each on 16 vCPUs (AMD EPYC, Intel Xeon).", "PBEsol search for lower electronic states in our DFT code, 4 runs (64 to 65 atoms): 248 to 378 s each on 16 vCPUs (AMD EPYC, Intel Xeon, Intel Xeon Platinum 8488C).", "r²SCAN stresses of the perfect crystal, for its volume, in our DFT code (8 atoms): 45 s on 8 vCPUs (AMD EPYC).", "r²SCAN search for lower electronic states in our DFT code, 4 runs (64 to 65 atoms): 555 to 1,056 s each on 16 vCPUs (Intel Xeon, Intel Xeon 6975P-C).", "RPBE stresses of the perfect crystal, for its volume, in our DFT code (8 atoms): 37 s on 8 vCPUs (AMD EPYC).", "RPBE search for lower electronic states in our DFT code, 4 runs (64 to 65 atoms): 316 to 677 s each on 16 vCPUs (Intel Xeon, Intel Xeon 6975P-C).", "PBEsol residual resistivity in our DFT code, in which at least one calculation stopped for want of memory, 2 runs: 358 to 762 s each on 16 vCPUs (AMD EPYC, Intel Xeon).", "PBEsol residual resistivity in our DFT code, 2 runs (192 to 193 atoms): 26 to 28 s each on one H100.", "r²SCAN residual resistivity in our DFT code, in which at least one calculation stopped for want of memory: 614 s on 16 vCPUs (Intel Xeon).", "r²SCAN residual resistivity in our DFT code (193 atoms): 30 s on one H100.", "RPBE residual resistivity in our DFT code, in which at least one calculation stopped for want of memory, 3 runs: 619 to 758 s each on 16 vCPUs (Intel Xeon, Intel Xeon 6975P-C).", "RPBE residual resistivity in our DFT code, 3 runs (192 to 193 atoms): 25 to 29 s each on one H100.", "LAK stresses of the perfect crystal, for its volume, in our DFT code (8 atoms): 73 s on 8 vCPUs (Intel Xeon).", "LAK residual resistivity in our DFT code, in which at least one calculation stopped for want of memory, 3 runs: 401 to 936 s each on 16 vCPUs (AMD EPYC, Intel Xeon, Intel Xeon 6975P-C).", "LAK residual resistivity in our DFT code, 3 runs (192 to 193 atoms): 32 to 33 s each on one H100.", "PBEsol residual resistivity in our DFT code, 8 runs (64 to 192 atoms): 68 to 1,078 s each on 16 vCPUs (AMD EPYC, AMD EPYC 9755, Intel Xeon 6975P-C).", "PBEsol+SOC residual resistivity in our DFT code, in which at least one calculation stopped for want of memory, 2 runs: 778 to 1,025 s each on 16 vCPUs (Intel Xeon).", "PBEsol+SOC residual resistivity in our DFT code, 2 runs (64 to 65 atoms): 35 s each on one H100.", "PBEsol single point on the perfect supercell in our DFT code, 2 runs (64 to 192 atoms): 10 to 32 s each on 16 vCPUs (AMD EPYC).", "r²SCAN single point on the perfect supercell in our DFT code (192 atoms): 41 s on 16 vCPUs (AMD EPYC).", "RPBE single point on the perfect supercell in our DFT code (192 atoms): 35 s on 16 vCPUs (AMD EPYC).", "PBEsol stresses of the perfect crystal, for its volume, in our DFT code (8 atoms): 42 s on 8 vCPUs (AMD EPYC).", "r²SCAN residual resistivity in our DFT code, 3 runs (192 atoms): 456 to 982 s each on 16 vCPUs (AMD EPYC, Intel Xeon, Intel Xeon 6975P-C).", "RPBE residual resistivity in our DFT code (192 atoms): 612 s on 16 vCPUs (Intel Xeon).", "LAK residual resistivity in our DFT code (192 atoms): 776 s on 16 vCPUs (Intel Xeon 6975P-C).", "PBEsol+SOC residual resistivity in our DFT code, 2 runs (64 atoms): 1,079 to 1,262 s each on 16 vCPUs (Intel Xeon)."]}